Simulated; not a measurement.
{"formula": "La4Ru", "space_group": "I4_1/amd", "property": "Mössbauer parameters", "of": {"nucleus": "99Ru"}, "method": {"name": "r²SCAN", "program": "dft", "known_error": "In our tests its isomer shifts missed 11 measured ones by 0.06 mm/s on average, of a range of 1.9."}, "notes": ["The parameters are for atoms at rest. Velocities are for the γ ray of 89.4 keV. The coupling is eQVzz, for the excited level's tabulated quadrupole moment Q of +231 mb (Stone, IAEA, INDC(NDS)-0833, 2021).", "The isomer shift is against Ru metal, from the density at the nucleus by a straight line that is fitted to the measured shifts of 11 sites. Four of those are complex ions, which we calculated in salts of our own choice. We haven't compared this nucleus's calculated couplings with measured ones."], "values": {"sites": {"Ru": {"isomer_shift_mm_per_s": 0.22, "quadrupole_coupling_mm_per_s": -1.65, "Vzz_1e21_V_per_m2": -21.3, "asymmetry": 0, "Vzz_axis": "along c"}}}, "structure": {"origin_choice": 2, "cell": {"a": 8.872, "c": 8.799}, "sites": [["La", "16h", 0, 0.041, 0.2088], ["Ru", "4a", 0, 0.75, 0.125]], "relaxed_in": "r²SCAN", "starting_structure": "a calculated one from the Alexandria database"}, "ground_state": {"method": "r²SCAN", "program": "dft", "energy_above_hull_meV_per_atom": 0, "magnetic_order": "none"}, "notes_on_the_results": {"notes": ["By Löwdin's projections, Ru's d orbitals hold 7.47 electrons, and dxy + dx²−y² − (dxz + dyz)/2 − dz² is −0.05, with z along the axis of Vzz. These counts move charge from anions to cations, so they compare only between sites with like neighbours, and to about 0.03 electron. A positive imbalance makes Vzz more positive, but uneven p orbitals, which aren't counted, often outweigh it."]}, "run_times": {"this_property": ["r²SCAN single point with electric field gradients (10 atoms, 11×11×11 k-mesh): 18 s on 16 vCPUs (AMD EPYC).", "r²SCAN single point with electric field gradients (10 atoms, 500 k-points): 41 s on 4 vCPUs (AMD EPYC).", "r²SCAN single point (10 atoms, 256 k-points): 34 s on 4 vCPUs (AMD EPYC).", "Together these used 9.8 vCPU-minutes."]}}